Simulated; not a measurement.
{"series": "Capture at the levels of B_Ga–Ca_Ga in wurtzite GaN", "what_changes": "the charge", "about": "These values are gathered from the members' own records, and the series may have further members that aren't given here. A pair of members is compared in the methods that have both. The methods disagree on it if two put it in opposite orders, each by more than any stated margin, and it's otherwise too close to tell if one is within that margin. Signs are counted likewise. A percentage is null where the mean size is within the margin. Agreement between methods doesn't show that they're right.", "quantities": [{"quantity": "the level above the valence band, in eV", "methods_and_checks": ["DFT, in supercells of 120 to 224 sites, with the screened hybrid HSE06, r²SCAN with 1/ε∞ of exact exchange (DD-r²SCAN), the middle-range hybrid HISS and plain r²SCAN. Each has its own band edges and its own curves, along the line between the two charges' minima. A small v is a vacancy. HSE06's levels passed their lab check, missing 55 measured ones, mostly in Si, Ge and GaN, by 0.13 eV on average (10% of the gap), while HISS's and r²SCAN's failed it. HSE06's differences within a host missed by 0.14 eV, nearly their own mean size, its only three in oxides were about 0.4 eV too shallow, and no gate oxide or silicon nitride was checked."], "members": [{"member": "(+1/0)", "note": "Its own record has further notes. The search for starts, in HSE06 or r²SCAN, met a state well under its own lowest B_Ga–Ca_Ga(+1), at this charge or another, in which the host had rearranged further or another defect had formed. That state wasn't taken as a start.", "HSE06": 0.05, "DD-r²SCAN": 0.33, "HISS": 0.39}, {"member": "(0/-1)", "HSE06": 1.05, "DD-r²SCAN": 1.37, "HISS": 1.53}]}, {"quantity": "the mean of the two charges' relaxation energies, in eV", "methods_and_checks": ["DFT, in supercells of 120 to 224 sites, with the screened hybrid HSE06, r²SCAN with 1/ε∞ of exact exchange (DD-r²SCAN), the middle-range hybrid HISS and plain r²SCAN. Each has its own band edges and its own curves, along the line between the two charges' minima. A small v is a vacancy. These missed their lab check: 20 in HSE06, mostly in GaN, were too large by 0.17 eV on average (53% of their mean), as an offset and not a factor, though changes within a host were good to 28%."], "members": [{"member": "(+1/0)", "note": "Its own record has further notes. HSE06's and DD-r²SCAN's rest on an extended curve.", "HSE06": 0.57, "DD-r²SCAN": 0.6, "HISS": 0.72}, {"member": "(0/-1)", "note": "r²SCAN's rests on an extended curve.", "HSE06": 0.73, "HISS": 0.82, "r²SCAN": 0.57}]}, {"quantity": "the classical barrier to capturing an electron, in eV, where the level is in the gap and the curves give one under 2.5", "methods_and_checks": ["DFT, in supercells of 120 to 224 sites, with the screened hybrid HSE06, r²SCAN with 1/ε∞ of exact exchange (DD-r²SCAN), the middle-range hybrid HISS and plain r²SCAN. Each has its own band edges and its own curves, along the line between the two charges' minima. A small v is a vacancy. These missed their lab check: half of 16 in HSE06 were 0.12 to 2.3 eV where the measured activation energy is under 0.09, so a high one doesn't show that the real capture is slow."], "members": [{"member": "(+1/0)", "note": "Its own record has further notes. HSE06's and DD-r²SCAN's rest on an extended curve."}, {"member": "(0/-1)"}]}, {"quantity": "the classical barrier to capturing a hole, in eV, where the level is in the gap and the curves give one under 2.5", "methods_and_checks": ["DFT, in supercells of 120 to 224 sites, with the screened hybrid HSE06, r²SCAN with 1/ε∞ of exact exchange (DD-r²SCAN), the middle-range hybrid HISS and plain r²SCAN. Each has its own band edges and its own curves, along the line between the two charges' minima. A small v is a vacancy. These missed their lab check: half of 16 in HSE06 were 0.12 to 2.3 eV where the measured activation energy is under 0.09, so a high one doesn't show that the real capture is slow."], "members": [{"member": "(+1/0)", "note": "Its own record has further notes. HSE06's and DD-r²SCAN's rest on an extended curve.", "DD-r²SCAN": 0.02, "HISS": 0.04}, {"member": "(0/-1)", "note": "HSE06's, DD-r²SCAN's and r²SCAN's rest on an extended curve.", "HSE06": 0.06, "r²SCAN": 0.0}]}]}